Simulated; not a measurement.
{"formula": "GaSiSe3", "space_group": "P-31m", "property": "one free layer's structure and bands, and the energy to peel it off the crystal", "method": {"name": "r²SCAN+rVV10, with HSE06 for the gap that is marked so", "program": "dft", "known_error": "In our tests its exfoliation energies lay within the wide scatter of measurements for three crystals and 35% under the one measurement for a fourth, the gaps of 11 monolayers were on average a fifth narrower than tunnelling spectra give on a substrate (which itself narrows them), and the ionisation energies of three dichalcogenides were within 0.15 eV of the usual values on a substrate, so that with the narrow gaps their affinities came out 0.4 to 0.6 eV too large, while wide-gap BN's ionisation energy was 1.5 eV too small. Those tests were all without HSE06."}, "notes": ["Here k is in the reciprocal vectors of the layer's cell.", "The layer's values leave out spin–orbit coupling.", "The shortest contact between the crystal's layers is Se–Se.", "The layer was relaxed with about 14 Å of vacuum between its images, keeping its symmetry, and wasn't tested for distortions or unstable vibrations. Its cell is converged to about 0.3% by its stress, with any steps made between relaxations in fixed cells.", "The space group and the ground state are the bulk crystal's, as are the sizes of the errors in the later notes, though their warnings about the method hold for the layer too.", "The remaining notes are on the crystal's structure and ground state.", "The gap in r²SCAN+rVV10 is typically 20 to 30% too narrow, by our tests."], "caution": "Some of these results are doubtful; see the notes after them.", "structure": {"free_layer": {"layer_group_in_its_standard_setting": "p-31m", "cell": {"a": 6.315, "b": 6.315, "gamma": 120.0}, "columns": ["element", "x", "y", "height_Å"], "atoms": [["Ga", 0.3333, 0.6667, 0.0], ["Ga", 0.6667, 0.3333, 0.0], ["Si", 0.0, 0.0, -1.128], ["Si", 0.0, 0.0, 1.128], ["Se", 0.0, 0.3508, -1.662], ["Se", 0.3508, 0.0, -1.662], ["Se", 0.6492, 0.6492, -1.662], ["Se", 0.0, 0.6492, 1.662], ["Se", 0.3508, 0.3508, 1.662], ["Se", 0.6492, 0.0, 1.662]], "relaxed_in": "r²SCAN+rVV10"}, "bulk_crystal": {"cell": {"a": 6.315, "c": 6.682}, "sites": [["Ga", "2c", "1/3", "2/3", 0], ["Si", "2e", 0, 0, 0.1688], ["Se", "6k", 0.3505, 0, 0.2493]], "relaxed_in": "r²SCAN+rVV10", "starting_structure": "a calculated one from the Alexandria database"}}, "values": {"exfoliation_energy_meV_per_Å2": 17.0, "exfoliation_energy_meV_per_atom": 59, "exfoliation_energy_from_a_better_stacking_meV_per_Å2": 17.9, "layer_band_gap_eV": 1.72, "layer_gap_is_direct": null, "layer_least_direct_gap_eV": 1.75, "layer_least_direct_gap_at": "a point near k = (0.35, 0.29)", "layer_band_gap_hse06_eV": 2.19, "layer_ionisation_energy_eV": 6.12, "layer_electron_affinity_eV": 4.4, "layer_magnetic_order": "none", "layer_thickness_between_outermost_nuclei_Å": 3.32, "layer_strain_when_freed_percent": 0.0, "layer_spacing_in_the_crystal_Å": 6.68, "shortest_contact_between_layers_Å": 3.85}, "ground_state": {"method": "r²SCAN+rVV10", "program": "dft", "energy_above_hull_meV_per_atom": 58, "magnetic_order": "none"}, "notes_on_the_results": {"notes": ["By an estimate from runs of rigid layers, the crystal would gain 0.9 meV/Å² by sliding its layers to another stacking.", "The layer's gap comes out indirect, with its valence top at K and its conduction bottom at a point near k = (0.37, 0.26), but by under 0.1 eV, too little for the method to settle.", "In HSE06, by the DFT code, at the same positions and without spin–orbit coupling, the layer's gap is 2.19 eV, direct or nearly so. The crystal's gap in HSE06 is 1.58 eV."]}, "run_times": {"this_property": ["r²SCAN+rVV10 single point, 8 runs (10 atoms): from 6 s to 10 s (both of those: 4×4×4 k-mesh) on 4 vCPUs (AMD EPYC), summing to 62 s.", "r²SCAN+rVV10 relaxation in a fixed cell, 2 runs (10 atoms, 16 k-points, cell with vacuum): 13 s (4 steps) and 14 s (5 steps) on 4 vCPUs (AMD EPYC).", "r²SCAN+rVV10 single point with band energies, 2 runs (10 atoms, 16 k-points, cell with vacuum): 16 s (bands at 18 k-points) and 18 s (bands at 16 k-points) on 4 vCPUs (AMD EPYC).", "r²SCAN+rVV10 single point with band energies, 4 runs (10 atoms, 16 k-points, cell with vacuum): from 5 s (bands at 30 k-points) to 16 s (bands at 60 k-points) on 16 vCPUs (AMD EPYC), summing to 49 s.", "HSE06 single point with band energies (10 atoms, 32 k-points, bands at 6 k-points, cell with vacuum): 37 s on 32 vCPUs (AMD EPYC).", "HSE06 single point with band energies (10 atoms, 81 k-points, bands at 5 k-points): 30 s on 16 vCPUs (AMD EPYC).", "Together these used 49 vCPU-minutes."]}}